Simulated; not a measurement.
{"formula": "Tl2InNpI6", "space_group": "R3", "property": "relaxed structure and formation energy", "method": {"name": "r²SCAN+rVV10", "program": "dft", "known_error": "On compounds of Pa to Cm in our tests, with or without rVV10, it missed over 50 measured formation enthalpies by 0.07 to 0.08 eV per atom and 147 volumes by 2.2% on average."}, "notes": ["A learned potential took the relaxation's first steps, and DFT finished it. No distortion of lower symmetry was looked for, except any that an order of spins or orbitals brings, so the crystal may be unstable against one.", "The values with spin–orbit coupling rest on a further run, with no atom moved and the spins started along c. All the others leave it out. With Pa to Cm we haven't tested the coupling's effect on the formation energy against measurement, and it can differ much between functionals and between programs.", "The hull is built from a list of measured and predicted phases of these elements, in the same method. Most of those were relaxed by a learned potential and then loosely by DFT, which in a few left the potential's cell as it was.", "In our tests the cohesive energies of Th to Cm missed by up to 1 eV per atom.", "Without spin–orbit coupling, which lowers free atoms of Tl, Pb, Bi and Po, the cohesive energy is too high.", "A label such as Tl1 counts that element's sites, in the structure's order.", "The formation energy is relative to hcp Tl, fcc In, α-Np and solid I₂.", "Our list of phases has no other structure of this formula, so none was compared.", "A partly filled 5f shell has several states in r²SCAN, and a calculation can end in one that is up to 0.1 eV per atom above the lowest, with another gap and another ranking of the magnetic orders.", "The moments on neptunium are the spins alone, without the orbital moment, which opposes the spin and is usually as large or larger. The real moments on neptunium, and their order, may be quite different, or they may vanish.", "Neptunium has no stable isotope, so this crystal is radioactive.", "r²SCAN+rVV10 can choose the wrong magnetic order, or give one to a crystal that really has none."], "caution": "Some of these results are doubtful; see the notes after them.", "values": {"formation_energy_eV_per_atom": -0.904, "energy_above_hull_meV_per_atom": null, "cohesive_energy_eV_per_atom": 3.0, "band_gap_eV": 1.65, "gap_is_direct": true, "least_direct_gap_eV": 1.65, "density_g_per_cm3": 5.52, "volume_Å3_per_atom": 45.79, "magnetic_order": "ferromagnetic", "kind_of_order_is_decided_in_this_method": false, "net_moment_μB_per_formula_unit": 4.0, "formation_energy_with_spin_orbit_eV_per_atom": -0.837, "band_gap_with_spin_orbit_eV": 1.67, "dimensions_of_bonding": 3, "is_polar": true, "nearest_neighbours_Å": {"Np–I": 3.11, "In–I": 3.37, "Tl–I": 3.45}, "neighbours": {"Tl1": "6 I (3 at 3.45 and 3 at 3.51 Å) [TlI₆ octahedron, angles 76 to 103°]", "Tl2": "6 I (3 at 3.48 and 3 at 3.51 Å) [TlI₆ octahedron, angles 75 to 113°]", "In": "6 I (3 at 3.37 and 3 at 3.45 Å) [InI₆ octahedron, angles 82 to 104°]", "Np": "6 I (3 at 3.11 and 3 at 3.13 Å) [NpI₆ octahedron, angles 86 to 96°]", "I1": "1 Np at 3.11 Å, 1 In at 3.45 Å and 2 Tl at 3.48 and 3.51 Å", "I2": "1 Np at 3.13 Å, 1 In at 3.37 Å and 2 Tl at 3.45 and 3.51 Å"}, "lowest_mixture_of_other_formulas": null, "energy_above_that_mixture_meV_per_atom": null}, "structure": {"cell": {"a": 8.593, "c": 21.483}, "sites": [["Tl", "3a", 0, 0, 0], ["Tl", "3a", 0, 0, 0.4805], ["In", "3a", 0, 0, 0.1992], ["Np", "3a", 0, 0, 0.6875], ["I", "9b", 0.0127, 0.3947, 0.4352], ["I", "9b", 0.0492, 0.6702, 0.2639]], "relaxed_in": "r²SCAN+rVV10", "before_relaxation": {"source": "a calculated one from the Alexandria database", "space_group": "R3", "cell": {"a": 8.6, "c": 22.793}, "sites": [["Tl", "3a", 0, 0, 0], ["Tl", "3a", 0, 0, 0.4905], ["In", "3a", 0, 0, 0.1944], ["Np", "3a", 0, 0, 0.6876], ["I", "9b", 0.0146, 0.3911, 0.4307], ["I", "9b", 0.0563, 0.6841, 0.2688]]}}, "notes_on_the_results": {"notes": ["Through its 6 I, Tl1 shares a face with 1 In, edges with 3 Np, and corners with 6 Tl (Tl–I–Tl 115 to 133°) and 3 In. Through its 6 I, Tl2 shares a face with 1 Np, edges with 3 In, and corners with 6 Tl (Tl–I–Tl 115 to 133°) and 3 Np. Through its 6 I, In shares a face with 1 Tl, edges with 3 Tl, and corners with 3 Tl and 6 Np. Through its 6 I, Np shares a face with 1 Tl, edges with 3 Tl, and corners with 3 Tl and 6 In.", "The magnetic order is undecided, since the lowest states are too close to rank with confidence.", "The magnetic order is in doubt, since the runs that ranked the orders may have filled the orbitals differently.", "Two rougher runs on one structure, from the same starting spins, ended 60 meV per atom apart, probably in different states of the electrons, so the differences between the crystal's magnetic orders are in doubt.", "The band gap is direct, at the zone-boundary point k = (0, 0, 1.5). Both edges of the gap belong to the majority spin. The conduction bands are as low at the zone-boundary point k = (0, 0.5, 1), to within 0.01 eV. r²SCAN puts the filled 5f levels of neptunium too high and the empty ones too low, so the real gap may be much wider than r²SCAN's, as it was by 1.5 to 2 eV in our tests of three dioxides. Here k is in the reciprocal axes of the conventional cell."]}, "run_times": {"relaxation_and_ground_state": ["The learned potential PET-OMat, first guess at the structure, which DFT may not use (10 atoms): 11 s on 4 vCPUs (AMD EPYC).", "r²SCAN+rVV10 single point, 3 runs (10 atoms, spin-polarised): from 1.8 min (3×3×3 k-mesh, light settings) to 4.0 min (25 k-points) on 4 vCPUs (Intel Xeon), summing to 7.6 min.", "r²SCAN+rVV10 single point, 4 runs (20 atoms, 16 k-points, spin-polarised, light settings): 65 s to 2.1 min each on 16 vCPUs (Intel Xeon), summing to 5.9 min.", "r²SCAN+rVV10 single point (20 atoms, 60 k-points, spin-polarised): 27 min on 32 vCPUs (Intel Xeon).", "r²SCAN+rVV10 relaxation, 5 runs (spin-polarised): from 5.1 min (20 atoms, 12 k-points, 2 steps) to 29 min (20 atoms, 60 k-points, 2 steps) on 16 vCPUs, summing to 73 min.", "r²SCAN+rVV10 relaxation (20 atoms, 60 k-points, spin-polarised, 2 steps): 47 min on 32 vCPUs (Intel Xeon).", "r²SCAN+rVV10 relaxation, with its SCF unconverged (10 atoms, 98 k-points, spin-polarised): 4.5 min on 16 vCPUs (Intel Xeon).", "r²SCAN+rVV10 single point with band energies, 2 runs (10 atoms, 98 k-points, spin-polarised): 10 min (bands at 45 k-points) and 10 min (bands at 34 k-points) on 16 vCPUs (Intel Xeon).", "r²SCAN+rVV10 single point with band energies (10 atoms, 16 k-points, bands at 11 k-points, spin-polarised): 3.8 min on 4 vCPUs (Intel Xeon).", "r²SCAN+rVV10+SOC single point with band energies (10 atoms, 16 k-points, bands at 11 k-points): 2.4 min on 16 vCPUs (Intel Xeon).", "Together these used 68 vCPU-hours."]}}